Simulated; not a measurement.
{"formula": "Ti3Ru2Zn", "space_group": "P4/mmm", "property": "electric field gradients and quadrupole couplings", "method": {"name": "r²SCAN", "program": "dft", "known_error": "In our tests on 74 crystals, 83 quadrupole couplings of various elements lay typically 10% from the measured ones, and within 25% four times in five, though small ones can be far off."}, "notes": ["The gradients are for atoms at rest. Vzz is the tensor's principal value of largest size. A coupling is the size of eQVzz/h, for the isotope's tabulated quadrupole moment Q (Stone, IAEA, INDC(NDS)-0833, 2021). A site's number counts its element's sites in the structure's order."], "caution": "Some of these results are doubtful; see the notes after them.", "values": {"sites": {"Ti1": {"Vzz_1e21_V_per_m2": -0.55, "asymmetry": 0.0, "isotope": "49Ti", "quadrupole_coupling_size_MHz": 3.26, "highest_NQR_line_MHz": 0.699}, "Ti2": {"Vzz_1e21_V_per_m2": -0.48, "asymmetry": 0.0, "isotope": "49Ti", "quadrupole_coupling_size_MHz": 2.86, "highest_NQR_line_MHz": 0.612}, "Ru": {"Vzz_1e21_V_per_m2": -0.2, "asymmetry": 0.0, "isotope": "101Ru", "quadrupole_coupling_size_MHz": 2.24, "highest_NQR_line_MHz": 0.673}, "Zn": {"Vzz_1e21_V_per_m2": 1.55, "asymmetry": 0.0, "Vzz_axis": "along c", "isotope": "67Zn", "quadrupole_coupling_size_MHz": 4.58, "highest_NQR_line_MHz": 1.37}}}, "structure": {"cell": {"a": 3.087, "c": 9.237}, "sites": [["Ti", "1a", 0, 0, 0], ["Ti", "2g", 0, 0, 0.3272], ["Ru", "2h", 0.5, 0.5, 0.1669], ["Zn", "1d", 0.5, 0.5, 0.5]], "relaxed_in": "r²SCAN", "starting_structure": "a calculated one from the Alexandria database"}, "ground_state": {"method": "r²SCAN", "program": "dft", "energy_above_hull_meV_per_atom": 18, "magnetic_order": "none"}, "notes_on_the_results": {"notes": ["At Ti1, Ti2 and Ru, a coarser mesh of k-points may change the gradient by up to a quarter, or by 0.04 × 10²¹ V/m² where it is small."]}, "run_times": {"this_property": ["r²SCAN single point with electric field gradients (6 atoms, 4,332 k-points): 11 s on 16 vCPUs (AMD EPYC).", "r²SCAN single point with electric field gradients (6 atoms, 2,250 k-points): 16 s on 4 vCPUs (AMD EPYC).", "Together these used 4.0 vCPU-minutes."]}}